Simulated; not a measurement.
{"material": "amorphous SiO₂/largely crystalline HfO₂ with an oxide layer of 50% Yb and 50% Zr, at 3.6×10¹⁴ cations/cm²", "family": "thinner and thicker dipole layers between amorphous silica and largely crystalline hafnia", "design": {"dopant": "Zr", "codopant": "Yb", "share": 50, "cations": 4}, "added_cations_1e14_per_cm2": {"Yb": 1.81, "Zr": 1.81}, "method": "Learned potentials made this structure. NEP89 quenched the two films, and PET-MAD relaxed them, and then, with every mass set to 25 u, melted the middle of the stack at 5000 K, held it at 3200 K for 4.5 ps, cooled it to 1400 K in 9 ps and then to 100 K, and relaxed it. r²SCAN in VASP at 420 eV (PAW, Γ point, dipole correction) then relaxed it for up to 12 steps, towards 0.12 eV/Å. Atoms tagged 0 stayed where the potentials put them, and those tagged 2 moved as one body. A threshold shift is the vacuum step of a blank, which is the same stack with a layer of HfO₂, less this stack's. The learned potential is poor for open 4f shells, so it melted Lu in place of Yb, and only the DFT relaxation tells the two apart. There Yb is trivalent, with its 4f electrons held in the core, so their levels are left out of the gap. Our DFT code has no PAW file of Eu, Gd or Yb with 4f in the core, so VASP calculated these cells. The undoped ones are our DFT code's. The blank's layer has as many cations as this one. What HSE06 adds to the blank is taken from a blank with eight. No cell was tested for whether bonds still join the silica to the hafnia.", "check_against_measurements": "At this dose the method failed its check. With La, Al and Y, mean shifts from the blank were 0.165 V off, where predicting no shift gives 0.166, though the three came out in the measured order. From the stack with no layer, which wasn't the check's zero, they were 0.05 V off. The measured values were interpolated or scaled from other doses, and the other elements and quantities are unchecked at this one. No measured shift was compared for Yb. No measured shift was compared for Zr.", "limits": "There is no silicon channel, gate metal or fixed charge, and the layer was put at the interface by hand. The potentials have no explicit long-range electrostatics. PET-MAD's energies favour large dipoles more than r²SCAN's do, so it probably exaggerates differences between layers. The slab's free faces can set its gap. The melt's height is fixed by an assumed volume for each oxide, which the added thickness mostly repeats.", "note": "This is one small glass. Its step scatters from glass to glass by 0.6 to 1.2 V, depending on the layer, so only the mean of many is a prediction. A state's shares are of its weight inside VASP's PAW spheres, and another division would give other shares.", "zero_of_the_shifts": "The blank only adds HfO₂ to HfO₂, which should shift nothing, yet its vacuum step lies 0.21 ± 0.05 V from that of the stack with no layer, for an unknown cause. So the zero of these shifts is unsure by about that much, and those from the blank were mostly more negative than the measured ones. This layer's mean shift is negative from the blank and positive from the stack with no layer, so the calculation doesn't show which way it moves a threshold.", "threshold_shift_of_all_cells_V": {"mean": -0.121, "standard_error": 0.069, "cells": 128, "mean_from_the_stack_with_no_layer": 0.092}, "r2SCAN": {"vacuum_step_hafnia_less_silica_eV": -0.877, "slab_gap_eV": 3.576, "highest_filled_state_shares": {"Si": 0.0, "O": 0.94, "Hf": 0.06, "Zr": 0.0, "Yb": 0.0}, "lowest_empty_state_shares": {"Si": 0.02, "O": 0.13, "Hf": 0.01, "Zr": 0.81, "Yb": 0.03}, "threshold_shift_V": -0.93, "largest_force_left_eV_per_angstrom": 0.22, "dopants": {"Yb": {"effective_coordination_number": 4.58, "oxygen_bond_angstrom": 2.167, "share_of_its_oxygens_on_Si": 0.38, "share_of_its_oxygens_on_Hf": 0.5}, "Zr": {"effective_coordination_number": 4.84, "oxygen_bond_angstrom": 2.067, "share_of_its_oxygens_on_Si": 0.3, "share_of_its_oxygens_on_Hf": 0.7}}, "Si_O_Si_bridges": 43, "oxygens_on_one_Si": 10, "O_O_bonds": 0}, "structure_from_the_learned_potentials": {"cell_angstrom": [10.5, 10.5, 28.0], "elements": "Si O O Si O O Si O O O O O O O O O O O Si Si O Si O O O O Si Si O O Si O O Si Si O Si O Si Si O O O O Si Si O O O O O O O Si Si O O O Si Si Si O O Si O O O Si O O O Si O Hf Hf O Hf O O O Hf O O Hf O O O O O O Hf Hf Hf O O O O Hf O Hf Hf O O Hf Hf O O Hf O Hf Hf O Hf O Hf O Hf O O O O O Hf O O Hf O O O Hf O O O O O O O O O O O Hf O Hf O Zr O O O O O O Zr Yb Yb", "tags": "11011001011100100110111101100100010001010000011110010010001101101000101011122212211221222112121122221112122112222112111122112212112121122122111211111111111", "positions_angstrom": [[4.94, 1.462, 13.325], [3.69, 6.761, 9.921], [6.627, 9.704, 5.554], [10.083, 0.512, 11.286], [9.707, 5.883, 11.947], [6.718, 4.893, 7.748], [4.509, 2.993, 8.461], [5.864, 2.972, 9.348], [7.6, 8.615, 7.846], [7.52, 6.385, 14.845], [2.859, 5.257, 14.174], [7.155, 10.144, 10.034], [5.556, 5.339, 5.411], [1.045, 4.351, 6.072], [4.076, 9.547, 9.927], [8.348, 3.036, 8.411], [1.243, 9.675, 5.685], [7.679, 4.664, 10.344], [0.755, 6.298, 11.587], [0.204, 8.68, 6.462], [5.147, 0.266, 14.429], [7.12, 10.455, 11.663], [3.326, 1.551, 12.845], [0.766, 7.252, 10.261], [4.457, 6.346, 7.53], [8.616, 0.582, 11.947], [4.596, 8.077, 10.414], [7.862, 9.688, 6.631], [9.864, 2.401, 6.374], [10.228, 4.18, 10.286], [4.021, 10.445, 8.571], [7.293, 3.114, 5.963], [2.915, 6.08, 5.438], [0.586, 2.88, 9.954], [3.371, 5.82, 8.593], [4.822, 3.277, 6.882], [7.117, 3.914, 8.992], [0.12, 9.655, 10.649], [1.555, 5.878, 6.327], [9.021, 4.525, 11.297], [3.652, 4.265, 9.011], [3.831, 10.454, 5.45], [1.917, 5.953, 7.908], [3.85, 1.557, 8.66], [6.113, 4.17, 6.409], [1.818, 2.03, 12.542], [6.101, 7.771, 9.899], [0.705, 5.667, 15.336], [7.058, 9.037, 12.385], [1.891, 1.73, 6.303], [5.171, 9.845, 7.589], [1.805, 2.623, 11.015], [8.015, 0.734, 7.12], [0.844, 2.901, 6.808], [1.762, 6.502, 14.503], [9.223, 9.119, 5.953], [2.683, 10.059, 7.735], [0.941, 3.118, 8.421], [10.377, 8.446, 9.612], [7.398, 8.645, 9.44], [2.395, 0.167, 6.248], [1.99, 5.262, 11.393], [1.389, 7.052, 12.969], [8.362, 2.306, 6.94], [0.585, 0.905, 12.53], [4.749, 7.971, 5.532], [0.517, 7.113, 6.07], [4.431, 6.442, 5.916], [8.829, 8.002, 9.863], [0.293, 8.938, 8.068], [10.154, 1.572, 10.079], [5.069, 9.499, 5.99], [2.633, 1.672, 18.352], [0.82, 2.258, 18.423], [6.816, 0.245, 15.676], [3.588, 9.225, 20.77], [4.705, 7.477, 21.058], [6.07, 0.474, 22.531], [6.815, 4.537, 17.077], [3.586, 5.731, 20.77], [4.703, 0.476, 21.056], [5.548, 1.7, 16.651], [5.906, 0.967, 12.045], [7.368, 9.22, 22.159], [3.588, 2.228, 20.768], [10.088, 7.495, 19.034], [8.838, 5.723, 20.77], [6.114, 2.22, 20.572], [8.513, 0.47, 22.581], [7.178, 8.823, 15.339], [1.774, 3.766, 15.58], [2.12, 9.224, 22.163], [0.572, 5.771, 18.403], [3.264, 3.978, 22.582], [4.642, 6.155, 16.626], [1.897, 7.24, 18.034], [8.512, 3.968, 22.58], [4.702, 3.979, 21.056], [8.517, 7.472, 22.587], [7.365, 2.219, 22.157], [6.108, 9.2, 18.466], [10.481, 2.782, 16.223], [9.387, 5.772, 17.224], [2.117, 2.226, 22.158], [5.717, 5.782, 18.248], [0.821, 3.976, 22.532], [8.839, 9.22, 20.77], [0.571, 9.08, 18.164], [10.121, 3.917, 18.924], [9.957, 7.472, 21.062], [9.953, 3.971, 21.057], [0.868, 9.215, 20.579], [7.368, 5.721, 22.159], [5.401, 5.734, 13.187], [8.766, 3.867, 17.038], [3.269, 7.478, 22.589], [6.138, 2.302, 18.45], [8.04, 2.431, 18.151], [5.03, 3.958, 18.936], [4.698, 7.539, 18.893], [6.116, 9.218, 20.575], [6.076, 7.472, 22.532], [3.482, 7.83, 16.982], [8.28, 3.714, 15.079], [6.071, 3.975, 22.53], [2.117, 5.727, 22.162], [5.048, 0.516, 18.936], [0.864, 2.22, 20.574], [7.395, 10.322, 17.58], [9.443, 2.476, 14.103], [6.115, 5.722, 20.574], [4.376, 7.883, 12.023], [0.865, 5.72, 20.576], [1.747, 4.25, 17.542], [2.876, 2.155, 15.718], [3.263, 0.478, 22.581], [8.837, 2.219, 20.766], [4.869, 9.364, 16.846], [0.826, 7.471, 22.538], [0.822, 0.476, 22.532], [10.452, 0.47, 18.771], [8.37, 7.45, 16.36], [9.945, 8.644, 16.622], [9.953, 0.47, 21.057], [8.85, 3.408, 12.44], [3.643, 0.77, 16.936], [2.638, 7.665, 15.172], [7.108, 7.39, 17.934], [1.086, 2.98, 13.692], [2.316, 9.66, 17.234], [8.351, 1.006, 14.725], [5.426, 2.888, 13.865], [3.622, 5.989, 12.393], [6.247, 4.561, 14.863], [6.273, 7.751, 13.719]]}, "structure_after_r2SCAN": {"cell_angstrom": [10.5, 10.5, 28.0], "elements": "Si O O Si O O Si O O O O O O O O O O O Si Si O Si O O O O Si Si O O Si O O Si Si O Si O Si Si O O O O Si Si O O O O O O O Si Si O O O Si Si Si O O Si O O O Si O O O Si O Hf Hf O Hf O O O Hf O O Hf O O O O O O Hf Hf Hf O O O O Hf O Hf Hf O O Hf Hf O O Hf O Hf Hf O Hf O Hf O Hf O O O O O Hf O O Hf O O O Hf O O O O O O O O O O O Hf O Hf O Zr O O O O O O Zr Yb Yb", "tags": "11011001011100100110111101100100010001010000011110010010001101101000101011122212211221222112121122221112122112222112111122112212112121122122111211111111111", "positions_angstrom": [[4.839, 1.604, 13.13], [3.661, 6.77, 9.924], [6.627, 9.704, 5.554], [10.004, 0.55, 11.279], [9.621, 5.943, 11.891], [6.718, 4.893, 7.748], [4.509, 2.993, 8.461], [5.868, 2.966, 9.337], [7.6, 8.615, 7.846], [7.217, 6.634, 14.833], [2.686, 5.494, 14.136], [7.029, 10.214, 9.919], [5.556, 5.339, 5.411], [1.045, 4.351, 6.072], [4.039, 9.573, 9.927], [8.348, 3.036, 8.411], [1.243, 9.675, 5.685], [7.607, 4.722, 10.322], [0.655, 6.353, 11.492], [0.204, 8.68, 6.462], [5.056, 0.422, 14.229], [6.988, 10.537, 11.543], [3.202, 1.668, 12.785], [0.69, 7.268, 10.155], [4.457, 6.346, 7.53], [8.508, 0.555, 11.864], [4.553, 8.112, 10.406], [7.862, 9.688, 6.631], [9.864, 2.401, 6.374], [10.136, 4.245, 10.203], [4.021, 10.445, 8.571], [7.293, 3.114, 5.963], [2.915, 6.08, 5.438], [0.491, 2.922, 9.93], [3.371, 5.82, 8.593], [4.822, 3.277, 6.882], [7.117, 3.914, 8.992], [0.133, 9.719, 10.638], [1.555, 5.878, 6.327], [8.953, 4.582, 11.249], [3.652, 4.265, 9.011], [3.831, 10.454, 5.45], [1.917, 5.953, 7.908], [3.85, 1.557, 8.66], [6.113, 4.17, 6.409], [1.684, 2.139, 12.532], [6.047, 7.791, 9.871], [0.479, 5.953, 15.165], [6.828, 9.119, 12.249], [1.891, 1.73, 6.303], [5.171, 9.845, 7.589], [1.689, 2.702, 11.002], [8.015, 0.734, 7.12], [0.844, 2.901, 6.808], [1.572, 6.766, 14.355], [9.223, 9.119, 5.953], [2.683, 10.059, 7.735], [0.941, 3.118, 8.421], [10.33, 8.519, 9.606], [7.336, 8.692, 9.429], [2.395, 0.167, 6.248], [1.865, 5.286, 11.356], [1.287, 7.214, 12.788], [8.362, 2.306, 6.94], [0.472, 0.996, 12.533], [4.749, 7.971, 5.532], [0.517, 7.113, 6.07], [4.431, 6.442, 5.916], [8.775, 8.126, 9.916], [0.293, 8.938, 8.068], [10.058, 1.618, 10.072], [5.069, 9.499, 5.99], [2.228, 1.953, 18.166], [0.449, 2.589, 18.232], [6.612, 0.542, 15.566], [3.185, 9.599, 20.529], [4.302, 7.851, 20.818], [5.668, 0.848, 22.29], [6.498, 4.78, 16.978], [3.184, 6.104, 20.53], [4.3, 0.85, 20.816], [5.325, 2.009, 16.446], [5.789, 1.091, 11.851], [6.966, 9.593, 21.919], [3.185, 2.602, 20.528], [9.723, 7.856, 18.798], [8.436, 6.097, 20.53], [5.712, 2.594, 20.332], [8.11, 0.844, 22.341], [6.923, 9.112, 15.226], [1.573, 4.09, 15.48], [1.717, 9.598, 21.923], [0.249, 6.128, 18.2], [2.861, 4.352, 22.342], [4.337, 6.54, 16.434], [1.56, 7.598, 17.848], [8.11, 4.342, 22.34], [4.3, 4.352, 20.816], [8.115, 7.846, 22.347], [6.962, 2.593, 21.916], [5.78, 9.522, 18.273], [10.24, 3.075, 16.112], [9.094, 6.101, 17.007], [1.715, 2.6, 21.918], [5.371, 6.138, 18.044], [0.419, 4.35, 22.292], [8.437, 9.593, 20.529], [0.242, 9.431, 17.963], [9.749, 4.284, 18.701], [9.554, 7.845, 20.821], [9.55, 4.345, 20.817], [0.466, 9.589, 20.339], [6.965, 6.094, 21.919], [5.237, 5.893, 13.12], [8.47, 4.198, 16.891], [2.866, 7.852, 22.349], [5.832, 2.729, 18.22], [7.737, 2.712, 17.929], [4.641, 4.333, 18.713], [4.335, 7.892, 18.683], [5.713, 9.592, 20.335], [5.673, 7.846, 22.292], [3.154, 8.2, 16.826], [8.05, 3.937, 14.949], [5.669, 4.348, 22.29], [1.714, 6.1, 21.922], [4.695, 0.903, 18.689], [0.462, 2.594, 20.334], [7.131, 10.584, 17.459], [9.31, 2.674, 14.121], [5.713, 6.095, 20.334], [4.229, 7.983, 11.994], [0.463, 6.094, 20.336], [1.44, 4.598, 17.413], [2.766, 2.574, 15.622], [2.861, 0.851, 22.34], [8.434, 2.593, 20.526], [4.569, 9.697, 16.659], [0.423, 7.845, 22.297], [0.419, 0.85, 22.291], [10.077, 0.805, 18.557], [8.088, 7.782, 16.254], [9.671, 8.992, 16.405], [9.551, 0.844, 20.817], [8.798, 3.455, 12.374], [3.366, 1.092, 16.831], [2.391, 7.971, 15.0], [6.77, 7.705, 17.79], [0.951, 3.128, 13.648], [2.003, 9.995, 17.034], [8.192, 1.217, 14.643], [5.335, 3.042, 13.623], [3.478, 6.089, 12.306], [6.041, 4.71, 14.718], [5.971, 7.993, 13.7]]}, "run_times": ["melt and quench of 2 cells with the learned potential PET-MAD, 64 runs (155 atoms): 2,494 to 3,785 s each on 4 vCPUs (AMD EPYC, Intel Xeon).", "r²SCAN relaxation in VASP, 128 runs (155 atoms): 905 to 5,719 s each on 16 vCPUs (AMD EPYC, Intel Xeon).", "HSE06 single point in VASP, 4 runs (155 atoms): 1,157 to 1,692 s each on 16 vCPUs (AMD EPYC, Intel Xeon)."]}